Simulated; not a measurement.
{"formula": "MgRh6In5", "space_group": "Cmmm", "property": "relaxed structure and formation energy", "method": {"name": "r²SCAN", "program": "dft", "known_error": "On alloys and other crystals with few anions or none in our tests, it missed measured formation enthalpies by 0.05 eV per atom and volumes by 1.5% on average. Its competing phases and elements may have used any of our builds. Put on one zero, their energies agreed within 0.13 meV per atom in nine of ten, but about one magnetic run in fifty ended in another state."}, "notes": ["A learned potential took the relaxation's first steps, and DFT finished it. No distortion of lower symmetry was looked for, except any that an order of spins or orbitals brings, so the crystal may be unstable against one.", "The hull is built from a list of measured and predicted phases of these elements, in the same method. Most of those were relaxed by a learned potential and then loosely by DFT, which in a few left the potential's cell as it was.", "In our tests the cohesive energies of 22 transition metals missed by 0.4 eV per atom on average, and a compound carries its elements' errors in proportion.", "The states at the Fermi level are averaged over about 0.1 eV.", "A label such as Rh1 counts that element's sites, in the structure's order.", "The formation energy is relative to hcp Mg, fcc Rh and tetragonal In.", "Our list of phases has no other structure of this formula, so none was compared."], "values": {"formation_energy_eV_per_atom": -0.571, "energy_above_hull_meV_per_atom": 0, "cohesive_energy_eV_per_atom": 4.43, "band_gap_eV": 0.0, "states_at_fermi_level_per_eV_per_atom": 0.2, "unenhanced_sommerfeld_coefficient_mJ_per_K2_per_mol_of_atoms": 0.48, "density_g_per_cm3": 10.41, "volume_Å3_per_atom": 16.16, "magnetic_order": "none", "dimensions_of_bonding": 3, "is_polar": false, "nearest_neighbours_Å": {"Rh–In": 2.73, "Mg–Rh": 2.76}, "neighbours": {"Mg": "8 Rh (4 at 2.76 and 4 at 2.77 Å) and 6 In (4 at 3.15 and 2 at 3.19 Å)", "Rh1": "6 In (2 at 2.73 and 4 at 2.75 Å), 2 Mg at 2.77 Å and 6 Rh (1 at 3.16, 4 at 3.19 and 1 at 3.22 Å)", "Rh2": "7 In at 2.75 to 2.79 Å, 1 Mg at 2.76 Å and 6 Rh at 3.17 to 3.20 Å", "In1": "8 Rh (4 at 2.75 and 4 at 2.77 Å), 4 In at 3.18 Å and 2 Mg at 3.19 Å", "In2": "8 Rh (2 at 2.73, 4 at 2.76 and 2 at 2.79 Å), 2 Mg at 3.15 Å and 4 In (2 at 3.19 and 2 at 3.25 Å)", "In3": "8 Rh (4 at 2.75 and 4 at 2.76 Å) and 6 In (4 at 3.18 and 2 at 3.19 Å)"}, "lowest_mixture_of_other_formulas": [{"formula": "RhIn", "space_group": "Pm-3m", "share_of_atoms": 0.5, "formation_energy_eV_per_atom": -0.515, "structure_is_from": "the Materials Project"}, {"formula": "MgRh3In2", "space_group": "P-3m1", "share_of_atoms": 0.5, "formation_energy_eV_per_atom": -0.603, "structure_is_by_analogy": true}], "energy_above_that_mixture_meV_per_atom": -11}, "structure": {"cell": {"a": 4.501, "b": 13.506, "c": 6.38}, "sites": [["Mg", "2a", 0, 0, 0], ["Rh", "4l", 0, 0.5, 0.2522], ["Rh", "8n", 0, 0.1674, 0.249], ["In", "2d", 0, 0, 0.5], ["In", "4i", 0, 0.3369, 0], ["In", "4j", 0, 0.3333, 0.5]], "relaxed_in": "r²SCAN", "before_relaxation": {"source": "a calculated one from the Alexandria database", "space_group": "Cmmm", "cell": {"a": 4.547, "b": 13.628, "c": 6.442}, "sites": [["Mg", "2a", 0, 0, 0], ["Rh", "4l", 0, 0.5, 0.2519], ["Rh", "8n", 0, 0.1672, 0.2488], ["In", "2d", 0, 0, 0.5], ["In", "4i", 0, 0.3368, 0], ["In", "4j", 0, 0.3333, 0.5]]}}, "notes_on_the_results": {"notes": ["The relaxed crystal is itself among the listed phases, one from Alexandria.", "No lower state came from starting with parallel spins."]}, "run_times": {"relaxation_and_ground_state": ["The learned potential PET-MAD, first guess at the structure, which DFT may not use (12 atoms): 12 s on 4 vCPUs (AMD EPYC).", "r²SCAN single point, 4 runs (12 atoms): from 12 s (160 k-points, light settings) to 23 s (160 k-points, spin-polarised, light settings) on 4 vCPUs (AMD EPYC), summing to 76 s.", "r²SCAN single point (12 atoms, 480 k-points): 13 s on 16 vCPUs (AMD EPYC).", "r²SCAN relaxation (12 atoms, 192 k-points, 4 steps): 14 s on 16 vCPUs (AMD EPYC).", "r²SCAN single point with band energies (12 atoms, 216 k-points, bands at 214 k-points): 16 s on 16 vCPUs (AMD EPYC).", "Together these used 17 vCPU-minutes."]}}